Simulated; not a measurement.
{"fragment": "CH2C(CH2)C(CH2)CH2", "formula": "C6H8", "face": "CsCl-type RuSi(110)", "about": "Part of a network of reactions for the thermal atomic layer deposition of RuSi on itself. The slab was cut from the crystal at rev-vdW-DF2's lattice (a = 2.931 Å), and is 6.3 Å thick, with its lowest 50% of atoms held and Ru and Si outermost. In rev-vdW-DF2 it had the lowest surface energy of 8 endings of 5 low-index faces that aren't polar, each in its smallest cell, at chemical potentials midway between those of the film's equilibria with its two neighbouring solids. In rev-vdW-DF2's tests of this slab with Cl, CO and an adatom, a finer k-mesh than the energies' moved an energy of adsorption by up to 0.03 eV (1.5%), a wider cell (where the site was the same) by 0.02 eV (1.1%), and more held layers by 0.04 eV (2.2%), where the percentages are of those energies' mean size. The film is taken to be this form of the crystal, though it may grow in another, or be amorphous.", "method": "Plane-wave PAW DFT. rev-vdW-DF2 made the structures and vibrations, from starts that learned potentials proposed, and r²SCAN+rVV10, optB88-vdW and RPBE are single points on those structures. optB88-vdW is close kin to rev-vdW-DF2, so their agreement shows little, and RPBE has no dispersion, so it binds large fragments too weakly. A star marks what is adsorbed. Each fragment is alone in its cell on a clean face, where a film that grows is crowded and rough. Energies are electronic, with no zero-point energy unless they say so. The slab is Ru32Si32, with its lowest 32 atoms held, in a cell of 0.97 nm² by 22.5 Å, with a dipole correction. Its k-mesh is 2×2 shifted for structures and 3×3 for energies, which are extrapolated from a Gaussian smearing of 0.2 eV. Each energy had a search for lower electronic states. rev-vdW-DF2's also tested for a magnet, and the other methods have spin only where it found one. Free molecules and solids were relaxed in rev-vdW-DF2 too, in cells and meshes of their own, and each method has one cutoff for them and the slab. Atoms count as bonded within 1.22 times the sum of their covalent radii plus 0.1 Å, and hollows of different stacking aren't told apart. Wavenumbers are with the slab held still, so by the reduced mass the stretch of a bond to one of its atoms is too low, by up to about half where that atom is much the lighter.", "search": "The learned potential PET-MAD relaxed 112 starts, which were made by docking it at random sites. It then tried 96 changes to the lowest. Another learned potential relaxed 144 more starts. DFT relaxed 4 of the proposed structures.", "known_errors": ["Against 9 binding energies of H, O and small molecules on Ru, Rh and Ir, derived from measurements, the mean absolute error was 0.33 eV (29% of the mean size) in rev-vdW-DF2, 0.49 (43%) in r²SCAN+rVV10, 0.33 (29%) in optB88-vdW and 0.29 (25%) in RPBE. In rev-vdW-DF2, all of them were too strong. RPBE's error is mostly that of NH₃ and two alkanes, which it binds too weakly or not at all. In rev-vdW-DF2, 7 differences between them of over 0.2 eV (0.61 on average) were 25% off, and 100% had the right sign. So rev-vdW-DF2 missed our pass mark (0.2 eV and 25%, with differences under 50% off and 85% right in sign). Trends between faces are barely tested. No measured case had a halogen, a precursor or a large ligand, or was on Mo or a compound.", "A random 75 early fragments were searched again, about three times as hard and from another seed. In rev-vdW-DF2 that found a state over 0.1 eV lower (3% of a mean formation energy) in 6 of them, by at most 0.8 eV. The larger ones among them had had about 50 to 65 starts on PET-MAD, where later ones have 112."], "first_starts_that_became_something_else_on_PET-MAD": {"CH2C(CH)C(CH2)CH2* + H*": 1, "cyclo[C(C(CH2)2)CH2CH2]*": 1}, "formation_energy_eV": {"reaction": "6 CH4(g) → CH2C(CH2)C(CH2)CH2* + 8 H2(g)", "rev-vdW-DF2": 5.8, "r²SCAN+rVV10": 6.58, "optB88-vdW": 5.85, "RPBE": 8.17, "range": "2.37 eV, 36% of their mean size (0.78 eV without RPBE)", "signs": "agree"}, "in_rev-vdW-DF2": {"bonded": "C to 1 Ru (×4)", "bonds_to_the_slab_Å": {"C1–Ru(s)": [2.28], "C5–Ru(s)": [2.28], "C9–Ru(s)": [2.28], "C12–Ru(s)": [2.28]}, "own_bonds_Å": {"C1–C4": 1.45, "C4–C5": 1.46, "C4–C8": 1.47, "C8–C9": 1.45, "C8–C12": 1.46}, "bader_charge_e": -0.55, "bader_charges_e": {"C1": -0.14, "C4": -0.07, "C5": -0.14, "C8": -0.07, "C9": -0.14, "C12": -0.14}, "work_function_eV": {"clean": 5.14, "with_it": 4.43}, "d_band_centre_of_the_bonded_atoms_when_clean_eV": -1.33, "largest_move_of_a_slab_atom_Å": 0.22, "wavenumbers_cm-1": "92 119 130 243 307 324 334 352 420 452 454 463 633 640 664 681 700 751 857 866 883 917 948 995 1001 1008 1188 1203 1261 1290 1426 1429 1442 1466 3010 3012 3015 3017 3089 3091 3099 3100", "poses_and_their_eV_above_it_on_the_structures_mesh": [["C to 1 Ru (×4)", 0.0], ["C to 1 Ru (×4); C to 1 Si (×2)", 0.12], ["C to 1 Ru (×4)", 0.27], ["C to 1 Ru (×3); C to 1 Si (×2)", 0.46]], "structure_Å": "C1 0.00 0.00 2.16; H2 -0.77 0.66 2.57; H3 -0.11 -1.02 2.52; C4 1.33 0.58 2.20; C5 1.43 2.03 2.16; H6 2.36 2.47 2.52; H7 0.56 2.54 2.57; C8 2.54 -0.27 2.20; C9 2.44 -1.72 2.16; H10 1.51 -2.17 2.52; H11 3.32 -2.24 2.57; C12 3.87 0.30 2.16; H13 4.65 -0.35 2.57; H14 3.98 1.32 2.52; Ru(s) -0.56 0.10 -0.05; Ru(s) 1.15 2.53 -0.05; Ru(s) 2.73 -2.22 -0.05; Ru(s) 4.44 0.20 -0.05"}, "run_times": ["a search for a fragment's poses with the learned potential PET-MAD (78 atoms): 331 s on 16 vCPUs (AMD EPYC).", "relaxations with a learned potential, and not DFT (78 atoms): 25 s on one shared H100.", "rev-vdW-DF2 relaxation of a slab, 5 runs (64 to 78 atoms): 22 to 194 s each on 16 vCPUs (AMD EPYC, Intel Xeon).", "rev-vdW-DF2 single point on a slab, with a search for lower electronic states, 3 runs (64 to 78 atoms): 13 to 603 s each on 16 vCPUs (AMD EPYC, Intel Xeon).", "r²SCAN+rVV10 single point on a slab, with a search for lower electronic states, 2 runs (64 to 78 atoms): 57 to 201 s each on 16 vCPUs (AMD EPYC, Intel Xeon).", "optB88-vdW single point on a slab, with a search for lower electronic states, 2 runs (64 to 78 atoms): 25 s each on 16 vCPUs (AMD EPYC).", "RPBE single point on a slab, with a search for lower electronic states, 2 runs (64 to 78 atoms): 15 to 19 s each on 16 vCPUs (AMD EPYC).", "rev-vdW-DF2 force constants of an adsorbate by finite differences in the DFT code, 3 runs (78 atoms): 194 to 318 s each on 16 vCPUs (AMD EPYC)."]}